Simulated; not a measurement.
{"series": "Metals at charge +3 in amorphous MgSiO₃", "what_changes": "the metal", "about": "These values are gathered from the members' own records, and the series may have further members that aren't given here. A pair of members is compared in the methods that have both. The methods disagree on it if two put it in opposite orders, each by more than any stated margin, and it's otherwise too close to tell if one is within that margin. Signs are counted likewise. A percentage is null where the mean size is within the margin. Agreement between methods doesn't show that they're right.", "quantities": [{"quantity": "the barrier to moving 10 Å from the lowest site, in eV", "methods_and_checks": ["Plane-wave PAW DFT, at Γ, as means over one to four periodic amorphous cells. The cells were quenched by a learned potential, or built by bond switching with an assumed chemistry and annealed by one, and then relaxed by DFT. r²SCAN found the structures. The other methods are single points at its lowest sites and its one or two highest tops, and may themselves prefer others. DD-PBE0 is PBE0 with 1/ε∞ of exact exchange. The guest is one added atom, and a charge is the whole cell's. The barriers missed their check, as singly charged ions' barriers in SiO₂ and As₂Se₃ were about a quarter too low, and most other films and charges are unchecked. Cells scatter by about 20%, and barriers over 2.8 eV are usually too high, as lower chains are missed."], "members": [{"member": "Al", "note": "r²SCAN's cells give 4.18 and 3.92. Some have doubts on their state or path.", "r²SCAN": 4.05, "r²SCAN+rVV10": 4.03, "PBEsol": 3.84, "HSE06": 4.09, "DD-PBE0": 4.23}, {"member": "Sc", "note": "r²SCAN's cells give 3.49 and 3.89. Some have doubts on their state or path.", "r²SCAN": 3.69, "r²SCAN+rVV10": 3.65, "PBEsol": 3.41, "HSE06": 3.79, "DD-PBE0": 3.9}, {"member": "Ti", "note": "r²SCAN's cells give 3.64 and 4.07. Some have doubts on their state or path.", "r²SCAN": 3.86, "r²SCAN+rVV10": 3.84, "PBEsol": 3.62, "HSE06": 3.9, "DD-PBE0": 4.06}, {"member": "Y", "note": "r²SCAN's cells give 3.23 and 4.71. Some have doubts on their state or path.", "r²SCAN": 3.97, "r²SCAN+rVV10": 3.96, "PBEsol": 3.71, "HSE06": 4.0, "DD-PBE0": 4.14}, {"member": "Zr", "note": "r²SCAN's cells give 3.19 and 3.68. Some have doubts on their state or path.", "r²SCAN": 3.43, "r²SCAN+rVV10": 3.43, "PBEsol": 3.47, "HSE06": 3.52, "DD-PBE0": 3.67}, {"member": "Nb", "note": "r²SCAN's cells give 3.18 and 4.21. Some have doubts on their state or path.", "r²SCAN": 3.7, "r²SCAN+rVV10": 3.67, "PBEsol": 3.56, "HSE06": 3.85, "DD-PBE0": 4.04}, {"member": "La", "note": "r²SCAN's cells give 2.89 and 4.79. Some have doubts on their state or path.", "r²SCAN": 3.84, "r²SCAN+rVV10": 3.84, "PBEsol": 3.53, "HSE06": 3.8, "DD-PBE0": 3.92}, {"member": "Ta", "note": "r²SCAN's cells give 5.43 and 6.94. Some have doubts on their state or path.", "r²SCAN": 6.19, "r²SCAN+rVV10": 6.19, "PBEsol": 5.97, "HSE06": 6.11, "DD-PBE0": 6.1}], "agreement": {"margin": 0.15, "all methods": {"on_each_member's_sign": {"agree": 8, "disagree": 0}, "on_each_pair's_order": {"agree": 14, "disagree": 0, "too_close_to_tell": 14}}, "r²SCAN+rVV10 against r²SCAN": {"on_each_member's_sign": {"agree": 8, "disagree": 0}, "on_each_pair's_order": {"agree": 21, "disagree": 0, "too_close_to_tell": 7}, "mean_difference": -0.015, "mean_absolute_difference_as_percent_of_the_mean_size": 0.4, "mean_absolute_difference_in_changes_between_members_as_percent_of_their_mean_size": 2.3}, "PBEsol against r²SCAN": {"on_each_member's_sign": {"agree": 8, "disagree": 0}, "on_each_pair's_order": {"agree": 15, "disagree": 0, "too_close_to_tell": 13}, "mean_difference": -0.203, "mean_absolute_difference_as_percent_of_the_mean_size": 5.2, "mean_absolute_difference_in_changes_between_members_as_percent_of_their_mean_size": 15.1}, "HSE06 against r²SCAN": {"on_each_member's_sign": {"agree": 8, "disagree": 0}, "on_each_pair's_order": {"agree": 18, "disagree": 0, "too_close_to_tell": 10}, "mean_difference": 0.0412, "mean_absolute_difference_as_percent_of_the_mean_size": 1.7, "mean_absolute_difference_in_changes_between_members_as_percent_of_their_mean_size": 11.3}, "DD-PBE0 against r²SCAN": {"on_each_member's_sign": {"agree": 8, "disagree": 0}, "on_each_pair's_order": {"agree": 19, "disagree": 0, "too_close_to_tell": 9}, "mean_difference": 0.166, "mean_absolute_difference_as_percent_of_the_mean_size": 4.6, "mean_absolute_difference_in_changes_between_members_as_percent_of_their_mean_size": 18.0}}}]}